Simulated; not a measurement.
{"material": "ZrO2 with Sr on 3.12% of the cation sites, compensating vacancies on 1.56% of the O sites and uncompensated vacancies on 1.56% of the O sites, stress-free", "series": ["ZrO2 with 1 Sr on cation sites, 1 anion vacancy and n uncompensated anion vacancies, in a cell of 32 formula units, stress-free: the number n changes", "Fluorite oxides with 1 Sr on cation sites, 1 anion vacancy and 1 uncompensated anion vacancy, in a cell of 32 formula units, stress-free: the host changes", "ZrO2 with 1 X on cation sites, 1 anion vacancy and 1 uncompensated anion vacancy, in a cell of 32 formula units, stress-free: the element X changes"], "method": "Plane-wave PAW DFT in our DFT code, with static nuclei, in a neutral periodic cell of 32 formula units, Zr31SrO62. Structures were searched with the learned potential PET-MAD, which also proposed the steps, and relaxed on r²SCAN+rVV10's forces at the k-point (¼, ¼, ¼). Values in r²SCAN, PBEsol and LDA are each relaxed again in that functional, on its own lattice, and HSE06's are single points on the r²SCAN+rVV10 structures. Energies, gaps and charges are taken on four k-points that include Γ, after a search for lower electronic states, which also tries spin in the main method, and in the others if the gap is narrow. A gap is between the last filled and the first empty level there, a defect's included. The smooth cutoff is centred at 570 eV, or 510 eV in HSE06. The cell's edges are free and its angles held, but for the monoclinic phase's own. The polar phase's long axis is a, its polar and spacer layers alternate along b, and its polar axis is c. Space groups are those of the pure oxides. Each phase was tested for a plateau by relaxing its atoms further, towards 0.001 eV/Å, and then its cell if they moved, and any fall of over 0.5 meV per formula unit was kept. The cations are in one fixed quasi-random arrangement. Coordinations are Hoppe's effective ones, with their weighted bond lengths. PET-MAD tried each compensating vacancy or guest anion on each site in turn, separately in each stress-free phase. Uncompensated vacancies were put in one at a time, and r²SCAN+rVV10 tried each on every distinct site of each stress-free phase. The search for the tetragonal phase leans against forms in which Hf and Zr lose their eighth bond, and of two searches for a sevenfold phase, one that keeps it whole is preferred to one that half collapses. Two cells' levels are lined up by the mean electrostatic potential at their O atoms. There is no vibrational, surface or interface energy.", "known_errors": ["The checks against measurements give mean differences, for r²SCAN+rVV10 unless another method is named. Our marks were set beforehand. A value's is in brackets, and changes between compositions or stresses have to be within 50% of their size, with 80% going the right way.", "The polar phase's lattice constants, against measured ones of HfO2 with Ce, Y or Zr and of ZrO2: 0.6% off on 16 values (mark 1%). This met our marks.", "The HSE06 gap, against a film of Hf0.5Zr0.5O2: 6% too high on 1 value (mark 10%). This met our marks.", "The tetragonal phase's energy over the monoclinic's at 0 K, against the heats of that change in hot HfO2 and ZrO2: 28% too high on 2 values (mark 30%); the change is 98% off. This missed our marks.", "Whether the dopants with which one lab found a high remanent polarisation (Y, La, Sr, Ba, Nd, Sm and Er) favour polar over monoclinic HfO2, at 6.25%, more than those with a low one (Al, Ga, In, Mg, Co and Ni): 42 of 42 pairs go the right way. This met our marks. The order within either group wasn't tested.", "Which way HfO2's phases move with more Y, Sr, Ba, Mg or Ce, against experiment: 5 of 6 go the right way. This met our marks. The wrong one is Mg's.", "Other dopants weren't checked, nor the effects of vacancies or strain.", "VASP's r²SCAN+rVV10 differs by 6% on 23 energies (of 36 meV per formula unit on average).", "In undoped crystals, on 33 energies (of 47 meV per formula unit on average), the differences from the RPA are 6% for r²SCAN+rVV10, 33% for r²SCAN, 13% for PBEsol, 35% for LDA and 50% for HSE06.", "A doped cell's stress-free phases are searched twice, the second time harder. So a lower form may remain.", "Another quasi-random arrangement of the dopants changed 84 energies between phases by 24% on average, and 28 meV per formula unit at most."], "energy_over_the_polar_phase_meV_per_formula_unit": {"monoclinic (P2₁/c)": {"r²SCAN+rVV10": -18.9, "r²SCAN": -33.9, "PBEsol": -35.4, "LDA": -22.3, "HSE06": -45.1, "methods_agree_on_the_sign": "yes"}, "antipolar orthorhombic (Pbca)": {"r²SCAN+rVV10": -13.0, "r²SCAN": -9.7, "PBEsol": -10.9, "LDA": -12.6, "HSE06": -7.1, "methods_agree_on_the_sign": "yes"}, "tetragonal (P4₂/nmc)": {"r²SCAN+rVV10": 14.6, "r²SCAN": 18.1, "PBEsol": 14.1, "LDA": -0.8, "HSE06": 18.2, "methods_agree_on_the_sign": "too close to tell"}}, "lowest_of_these": {"r²SCAN+rVV10": "monoclinic", "r²SCAN": "monoclinic", "PBEsol": "monoclinic", "LDA": "monoclinic", "HSE06": "monoclinic"}, "changes": {"from": "ZrO2 with Sr on 3.12% of the cation sites and compensating vacancies on 1.56% of the O sites, stress-free", "the monoclinic (P2₁/c) phase's energy over the polar phase's, in meV per formula unit": {"r²SCAN+rVV10": 3.4, "r²SCAN": 4.1, "PBEsol": 4.6, "LDA": 4.4, "HSE06": 5.1, "methods_agree_on_the_sign": "yes"}, "the antipolar orthorhombic (Pbca) phase's energy over the polar phase's, in meV per formula unit": {"r²SCAN+rVV10": 0.2, "r²SCAN": 0.4, "PBEsol": -0.3, "LDA": -0.5, "HSE06": 0.7, "methods_agree_on_the_sign": "too close to tell"}, "the tetragonal (P4₂/nmc) phase's energy over the polar phase's, in meV per formula unit": {"r²SCAN+rVV10": -3.9, "r²SCAN": -4.2, "PBEsol": -3.5, "LDA": -2.5, "HSE06": -4.5, "methods_agree_on_the_sign": "yes"}, "the polar phase's gap, in eV": {"r²SCAN+rVV10": -2.27, "r²SCAN": -2.3, "PBEsol": -2.13, "LDA": -2.16, "HSE06": -2.73, "methods_agree_on_the_sign": "yes"}, "the polar phase's last filled and first empty levels, in eV": {"HSE06": [2.7, -0.03]}}, "phases": {"polar orthorhombic (Pca2₁)": {"search": "The last vacancy had 63 distinct sites, and r²SCAN+rVV10 refined 6.", "r²SCAN+rVV10": {"a_b_c_A": [5.277, 5.062, 5.1], "volume_per_cation_site_A3": 34.06, "by_element": {"Sr": {"coordination": 6.2, "bond_A": 2.442, "bader_charge_e": 1.59}, "Zr": {"coordination": 6.5, "bond_A": 2.142, "bader_charge_e": 2.65}, "O": {"coordination": 3.4, "bond_A": 2.144, "bader_charge_e": -1.35}}, "mean_anion_shifts_from_fluorite_A": {"tetragonal_along_a": 0.354, "polar_along_c": 0.283, "antipolar_along_c": 0.281}, "rms_shift_from_the_pure_phase_A": 0.11}, "r²SCAN": {"a_b_c_A": [5.291, 5.075, 5.115]}, "PBEsol": {"a_b_c_A": [5.261, 5.052, 5.088]}, "LDA": {"a_b_c_A": [5.217, 5.017, 5.048]}, "gap_eV": {"r²SCAN+rVV10": 1.69, "r²SCAN": 1.7, "PBEsol": 1.39, "LDA": 1.33, "HSE06": 2.34}, "lowest_sites_found": [{"what": "anion vacancy", "bonded_sites": ["Zr", "Zr", "Zr", "Zr"], "nearest_dopant_A": 5.6, "nearest_vacancy_A": 4.2}, {"what": "anion vacancy", "bonded_sites": ["Sr", "Zr", "Zr"], "nearest_dopant_A": 2.0, "nearest_vacancy_A": 4.2}]}, "monoclinic (P2₁/c)": {"search": "The last vacancy had 63 distinct sites, and r²SCAN+rVV10 refined 6.", "r²SCAN+rVV10": {"a_b_c_A": [5.287, 5.129, 5.244], "angles_deg": [90.0, 90.0, 98.8], "volume_per_cation_site_A3": 35.13, "by_element": {"Sr": {"coordination": 5.2, "bond_A": 2.451, "bader_charge_e": 1.53}, "Zr": {"coordination": 6.5, "bond_A": 2.139, "bader_charge_e": 2.64}, "O": {"coordination": 3.4, "bond_A": 2.141, "bader_charge_e": -1.34}}}, "r²SCAN": {"a_b_c_A": [5.328, 5.157, 5.238], "angles_deg": [90.0, 90.0, 99.1]}, "PBEsol": {"a_b_c_A": [5.294, 5.131, 5.222], "angles_deg": [90.0, 90.0, 99.3]}, "LDA": {"a_b_c_A": [5.236, 5.086, 5.193], "angles_deg": [90.0, 90.0, 99.2]}, "gap_eV": {"r²SCAN+rVV10": 1.17, "r²SCAN": 1.21, "PBEsol": 0.87, "LDA": 0.75, "HSE06": 1.79}, "last_filled_and_first_empty_levels'_shifts_from_the_polar_phase_eV": {"HSE06": [0.71, 0.17]}, "lowest_sites_found": [{"what": "anion vacancy", "bonded_sites": ["Sr", "Zr", "Zr", "Zr"], "nearest_dopant_A": 2.2, "nearest_vacancy_A": 3.0}, {"what": "anion vacancy", "bonded_sites": ["Sr", "Zr", "Zr"], "nearest_dopant_A": 2.1, "nearest_vacancy_A": 3.0}]}, "antipolar orthorhombic (Pbca)": {"search": "The last vacancy had 63 distinct sites, and r²SCAN+rVV10 refined 6.", "r²SCAN+rVV10": {"a_b_c_A": [5.267, 5.035, 5.102], "volume_per_cation_site_A3": 33.82, "by_element": {"Sr": {"coordination": 6.4, "bond_A": 2.457, "bader_charge_e": 1.6}, "Zr": {"coordination": 6.6, "bond_A": 2.145, "bader_charge_e": 2.65}, "O": {"coordination": 3.4, "bond_A": 2.145, "bader_charge_e": -1.35}}}, "r²SCAN": {"a_b_c_A": [5.275, 5.05, 5.118]}, "PBEsol": {"a_b_c_A": [5.253, 5.026, 5.09]}, "LDA": {"a_b_c_A": [5.215, 4.99, 5.049]}, "gap_eV": {"r²SCAN+rVV10": 1.83, "r²SCAN": 1.83, "PBEsol": 1.49, "LDA": 1.44, "HSE06": 2.47}, "last_filled_and_first_empty_levels'_shifts_from_the_polar_phase_eV": {"HSE06": [-0.04, 0.09]}, "lowest_sites_found": [{"what": "anion vacancy", "bonded_sites": ["Zr", "Zr", "Zr", "Zr"], "nearest_dopant_A": 5.7, "nearest_vacancy_A": 4.3}, {"what": "anion vacancy", "bonded_sites": ["Sr", "Zr", "Zr"], "nearest_dopant_A": 2.0, "nearest_vacancy_A": 4.3}]}, "tetragonal (P4₂/nmc)": {"search": "The last vacancy had 39 distinct sites, and r²SCAN+rVV10 refined 6.", "r²SCAN+rVV10": {"a_b_c_A": [5.191, 5.1, 5.1], "volume_per_cation_site_A3": 33.75, "by_element": {"Sr": {"coordination": 6.9, "bond_A": 2.449, "bader_charge_e": 1.59}, "Zr": {"coordination": 6.5, "bond_A": 2.151, "bader_charge_e": 2.65}, "O": {"coordination": 3.3, "bond_A": 2.154, "bader_charge_e": -1.35}}, "rms_shift_from_the_pure_phase_A": 0.17, "share_of_Hf_and_Zr_with_eight_bonds_of_those_that_vacancies_allow": 0.99}, "r²SCAN": {"a_b_c_A": [5.214, 5.111, 5.111]}, "PBEsol": {"a_b_c_A": [5.17, 5.087, 5.087]}, "LDA": {"a_b_c_A": [5.107, 5.049, 5.049]}, "gap_eV": {"r²SCAN+rVV10": 1.66, "r²SCAN": 1.66, "PBEsol": 1.34, "LDA": 1.31, "HSE06": 2.32}, "last_filled_and_first_empty_levels'_shifts_from_the_polar_phase_eV": {"HSE06": [0.37, 0.35]}, "lowest_sites_found": [{"what": "anion vacancy", "bonded_sites": ["Sr", "Zr", "Zr", "Zr"], "nearest_dopant_A": 2.1, "nearest_vacancy_A": 4.4}, {"what": "anion vacancy", "bonded_sites": ["Zr", "Zr", "Zr", "Zr"], "nearest_dopant_A": 4.0, "nearest_vacancy_A": 4.4}]}, "non-polar orthorhombic (Pbcn)": {"not_found": "The Pbcn phase wasn't found with fewer vacancies, so there was no cell to put these in."}}, "r²SCAN+rVV10_structure_of_the_polar_phase": {"cell_A": [[10.554, 0.0, 0.0], [0.0, 10.124, 0.0], [0.0, 0.0, 10.2]], "fractional_positions": {"Sr": "0.9999 0.9871 0.9982", "Zr": "0.0178 0.0101 0.4992; 0.9867 0.2406 0.2462; 0.9867 0.2421 0.7509; 0.0151 0.5146 0.0021; 0.0178 0.5044 0.4971; 0.9863 0.7400 0.2572; 0.9889 0.7330 0.7330; 0.2343 0.0115 0.2509; 0.2348 0.0102 0.7508; 0.2616 0.2385 0.9975; 0.2659 0.2408 0.4995; 0.2360 0.5101 0.2493; 0.2354 0.5077 0.7519; 0.2705 0.7450 0.9999; 0.2702 0.7439 0.5011; 0.5178 0.0106 0.9968; 0.5176 0.0120 0.4994; 0.4838 0.2438 0.2483; 0.4847 0.2427 0.7490; 0.5117 0.5050 0.0008; 0.5172 0.5082 0.5005; 0.4845 0.7435 0.2521; 0.4858 0.7429 0.7498; 0.7378 0.0145 0.2462; 0.7364 0.0120 0.7462; 0.7654 0.2444 0.9997; 0.7684 0.2431 0.4994; 0.7366 0.5068 0.2515; 0.7366 0.5096 0.7547; 0.7433 0.7375 0.0194; 0.7647 0.7439 0.5016", "O": "0.1367 0.1485 0.1298; 0.1178 0.1468 0.3766; 0.1342 0.1433 0.6228; 0.1248 0.1567 0.8689; 0.0659 0.4157 0.1805; 0.1852 0.4094 0.4278; 0.0684 0.4115 0.6778; 0.1840 0.4166 0.9339; 0.1349 0.6498 0.1254; 0.1192 0.6437 0.3770; 0.1360 0.6441 0.6235; 0.1105 0.6499 0.8744; 0.0736 0.9066 0.2122; 0.1904 0.9157 0.4450; 0.0621 0.9126 0.6924; 0.1956 0.9035 0.9232; 0.3864 0.1062 0.1236; 0.3689 0.1085 0.3745; 0.3857 0.1079 0.6242; 0.3687 0.1045 0.8742; 0.3193 0.3442 0.1792; 0.4350 0.3414 0.4308; 0.3171 0.3421 0.6800; 0.4325 0.3385 0.9287; 0.3909 0.6096 0.1268; 0.3675 0.6069 0.3758; 0.3861 0.6066 0.6258; 0.3643 0.6080 0.8753; 0.3233 0.8454 0.1788; 0.4370 0.8430 0.4289; 0.3204 0.8407 0.6801; 0.4430 0.8405 0.9287; 0.6303 0.1449 0.1241; 0.6185 0.1442 0.3722; 0.6345 0.1472 0.6229; 0.6142 0.1441 0.8738; 0.5683 0.4142 0.1808; 0.6833 0.4098 0.4328; 0.5684 0.4135 0.6841; 0.6837 0.4138 0.9306; 0.6170 0.6446 0.3727; 0.6370 0.6452 0.6294; 0.6108 0.6445 0.8852; 0.5850 0.8923 0.1626; 0.6858 0.9093 0.4243; 0.5698 0.9102 0.6766; 0.7018 0.9132 0.9262; 0.8734 0.1177 0.1303; 0.8698 0.1042 0.3757; 0.8860 0.1086 0.6230; 0.8578 0.1233 0.8664; 0.8196 0.3459 0.1774; 0.9342 0.3407 0.4265; 0.8169 0.3457 0.6763; 0.9294 0.3562 0.9230; 0.8753 0.6095 0.1255; 0.8661 0.6077 0.3773; 0.8844 0.6013 0.6243; 0.8654 0.6435 0.8789; 0.8321 0.8499 0.1672; 0.9369 0.8354 0.4406; 0.8211 0.8423 0.6812"}}, "run_times": ["one phase's search with PET-MAD, and its r²SCAN+rVV10 relaxations in our DFT code, 5 runs (95 atoms): 446 to 1,224 s each on 4 vCPUs (AMD EPYC).", "one phase's search with PET-MAD, and its r²SCAN+rVV10 relaxations in our DFT code, 5 runs (95 atoms): 501 to 1,736 s each on 8 vCPUs (AMD EPYC, Intel Xeon).", "r²SCAN+rVV10 single points in our DFT code with a vacancy on each distinct site, and relaxations with steps from PET-MAD, 4 runs (94 atoms): 1,402 to 3,961 s each on 8 vCPUs (AMD EPYC, AMD EPYC 9755, Intel Xeon).", "tighter r²SCAN+rVV10 relaxations of the phases in our DFT code, 4 runs (94 atoms): 68 to 85 s each on 8 vCPUs (AMD EPYC 9755).", "r²SCAN+rVV10 single points in our DFT code, with a search for lower electronic states and Bader charges (94 atoms): 3,325 s on 8 vCPUs (AMD EPYC 9755).", "the phases, bands and saddle relaxed again in r²SCAN, in our DFT code, with steps from PET-MAD (94 atoms): 3,858 s on 8 vCPUs (AMD EPYC 9755).", "tighter r²SCAN relaxations of the phases in our DFT code (94 atoms): 237 s on 8 vCPUs (AMD EPYC 9755).", "r²SCAN single points in our DFT code, with a search for lower electronic states (94 atoms): 544 s on 8 vCPUs (AMD EPYC 9755).", "the phases, bands and saddle relaxed again in PBEsol, in our DFT code, with steps from PET-MAD (94 atoms): 2,390 s on 8 vCPUs (AMD EPYC 9755).", "tighter PBEsol relaxations of the phases in our DFT code (94 atoms): 210 s on 8 vCPUs (AMD EPYC 9755).", "PBEsol single points in our DFT code, with a search for lower electronic states (94 atoms): 186 s on 8 vCPUs (AMD EPYC 9755).", "the phases, bands and saddle relaxed again in LDA, in our DFT code, with steps from PET-MAD (94 atoms): 2,492 s on 8 vCPUs (AMD EPYC 9755).", "tighter LDA relaxations of the phases in our DFT code (94 atoms): 213 s on 8 vCPUs (AMD EPYC 9755).", "LDA single points in our DFT code, with a search for lower electronic states (94 atoms): 139 s on 8 vCPUs (AMD EPYC 9755).", "HSE06 single points in our DFT code, with a search for lower electronic states, 2 runs (94 atoms): 32 to 140 s each on one H100."]}